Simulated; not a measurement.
{"series": "Core levels after adsorption of O3 on Si₀.₅Ge₀.₅(100)", "what_changes": "how the surface is ended", "about": "These values are gathered from the members' own records, and the series may have further members that aren't given here. A pair of members is compared in the methods that have both. The methods disagree on it if two put it in opposite orders, each by more than any stated margin, and it's otherwise too close to tell if one is within that margin. Signs are counted likewise. A percentage is null where the mean size is within the margin. Agreement between methods doesn't show that they're right.", "quantities": [{"quantity": "O 1s binding energy from the clean face's vacuum level, in eV", "methods_and_checks": ["Plane-wave PAW DFT in VASP 6.6.1, as the difference of total energies with and without a core hole, corrected on a surface for the hole's periodic images. Each functional takes the same structure, which r²SCAN+rVV10 in our DFT code relaxed, mostly from a learned potential's proposal. Each element's binding energies are tied to one measured line, so the functionals' agreement on their size shows little, and it's their changes between members that test them. The runs have a frozen core, and on our test molecules r²SCAN's 2p shifts of Al, Si, P and S were on average 6 to 7% larger than all-electron PySCF's, by up to 0.6 eV, and some metals' were off by as large a share or more. A small shift whose initial- and final-state parts nearly cancel can be off by a larger one. A member with unlike atoms of an element gives the sort that its note names. Unless the quantity names an element, that atom can be of another element from one member to the next, as the one that binds comes first. Outside metals each face has its own zero, its vacuum level, so a change of binding energy between faces includes that of their potentials, and spectra wouldn't show it as it stands. Members can differ in their site and coverage, and their own records have the known errors."], "members": [{"member": "bare Si₀.₅Ge₀.₅(100), with buckled dimers (p(2×2))", "note": "1s of O in O3, bonded to O, and to Si of the surface; its own record has a doubt. Its energy was slow to settle, probably as electrons drifted into a level that the hole pulls down, so every functional's value may include some or all of that transfer.", "r²SCAN": 536.06, "HSE06": 536.17, "PBEsol": 536.07}, {"member": "Si₀.₅Ge₀.₅(100)-(2×1), with one H on each dimer atom", "note": "1s of O in O3, bonded to O, and to Si of the surface; its own record has a doubt. Its energy was slow to settle, probably as electrons drifted into a level that the hole pulls down, so every functional's value may include some or all of that transfer.", "r²SCAN": 536.96, "HSE06": 537.11, "PBEsol": 537.05}], "agreement": {"margin": 0.1, "all methods": {"on_each_member's_sign": {"agree": 2, "disagree": 0}, "on_each_pair's_order": {"agree": 1, "disagree": 0}}, "HSE06 against r²SCAN": {"on_each_member's_sign": {"agree": 2, "disagree": 0}, "on_each_pair's_order": {"agree": 1, "disagree": 0}, "mean_difference": 0.13, "mean_absolute_difference_as_percent_of_the_mean_size": 0.0, "mean_absolute_difference_in_changes_between_members_as_percent_of_their_mean_size": 4.4}, "PBEsol against r²SCAN": {"on_each_member's_sign": {"agree": 2, "disagree": 0}, "on_each_pair's_order": {"agree": 1, "disagree": 0}, "mean_difference": 0.05, "mean_absolute_difference_as_percent_of_the_mean_size": 0.0, "mean_absolute_difference_in_changes_between_members_as_percent_of_their_mean_size": 8.9}}}, {"quantity": "shift from free O3's O bonded to O, in eV", "methods_and_checks": ["Plane-wave PAW DFT in VASP 6.6.1, as the difference of total energies with and without a core hole, corrected on a surface for the hole's periodic images. Each functional takes the same structure, which r²SCAN+rVV10 in our DFT code relaxed, mostly from a learned potential's proposal. Each element's binding energies are tied to one measured line, so the functionals' agreement on their size shows little, and it's their changes between members that test them. The runs have a frozen core, and on our test molecules r²SCAN's 2p shifts of Al, Si, P and S were on average 6 to 7% larger than all-electron PySCF's, by up to 0.6 eV, and some metals' were off by as large a share or more. A small shift whose initial- and final-state parts nearly cancel can be off by a larger one. A member with unlike atoms of an element gives the sort that its note names. Unless the quantity names an element, that atom can be of another element from one member to the next, as the one that binds comes first. Outside metals each face has its own zero, its vacuum level, so a change of binding energy between faces includes that of their potentials, and spectra wouldn't show it as it stands. Members can differ in their site and coverage, and their own records have the known errors."], "members": [{"member": "bare Si₀.₅Ge₀.₅(100), with buckled dimers (p(2×2))", "note": "1s of O in O3, bonded to O, and to Si of the surface; counted from free O3's O bonded to O; its own record has a doubt. Its energy was slow to settle, probably as electrons drifted into a level that the hole pulls down, so every functional's value may include some or all of that transfer.", "r²SCAN": -5.69, "HSE06": -5.59, "PBEsol": -5.71}, {"member": "Si₀.₅Ge₀.₅(100)-(2×1), with one H on each dimer atom", "note": "1s of O in O3, bonded to O, and to Si of the surface; counted from free O3's O bonded to O; its own record has a doubt. Its energy was slow to settle, probably as electrons drifted into a level that the hole pulls down, so every functional's value may include some or all of that transfer.", "r²SCAN": -4.78, "HSE06": -4.64, "PBEsol": -4.72}], "agreement": {"margin": 0.1, "all methods": {"on_each_member's_sign": {"agree": 2, "disagree": 0}, "on_each_pair's_order": {"agree": 1, "disagree": 0}}, "HSE06 against r²SCAN": {"on_each_member's_sign": {"agree": 2, "disagree": 0}, "on_each_pair's_order": {"agree": 1, "disagree": 0}, "mean_difference": 0.12, "mean_absolute_difference_as_percent_of_the_mean_size": 2.3, "mean_absolute_difference_in_changes_between_members_as_percent_of_their_mean_size": 4.4}, "PBEsol against r²SCAN": {"on_each_member's_sign": {"agree": 2, "disagree": 0}, "on_each_pair's_order": {"agree": 1, "disagree": 0}, "mean_difference": 0.02, "mean_absolute_difference_as_percent_of_the_mean_size": 0.8, "mean_absolute_difference_in_changes_between_members_as_percent_of_their_mean_size": 8.8}}}, {"quantity": "shift from free O3's O bonded to 2 O, in eV", "methods_and_checks": ["Plane-wave PAW DFT in VASP 6.6.1, as the difference of total energies with and without a core hole, corrected on a surface for the hole's periodic images. Each functional takes the same structure, which r²SCAN+rVV10 in our DFT code relaxed, mostly from a learned potential's proposal. Each element's binding energies are tied to one measured line, so the functionals' agreement on their size shows little, and it's their changes between members that test them. The runs have a frozen core, and on our test molecules r²SCAN's 2p shifts of Al, Si, P and S were on average 6 to 7% larger than all-electron PySCF's, by up to 0.6 eV, and some metals' were off by as large a share or more. A small shift whose initial- and final-state parts nearly cancel can be off by a larger one. A member with unlike atoms of an element gives the sort that its note names. Unless the quantity names an element, that atom can be of another element from one member to the next, as the one that binds comes first. Outside metals each face has its own zero, its vacuum level, so a change of binding energy between faces includes that of their potentials, and spectra wouldn't show it as it stands. Members can differ in their site and coverage, and their own records have the known errors."], "members": [{"member": "bare Si₀.₅Ge₀.₅(100), with buckled dimers (p(2×2))", "note": "1s of O in O3, bonded to 2 O; counted from free O3's O bonded to 2 O; its own record has a doubt. Its energy was slow to settle, probably as electrons drifted into a level that the hole pulls down, so every functional's value may include some or all of that transfer.", "r²SCAN": -9.44, "HSE06": -9.46, "PBEsol": -9.38}, {"member": "Si₀.₅Ge₀.₅(100)-(2×1), with one H on each dimer atom", "note": "1s of O in O3, bonded to 2 O; counted from free O3's O bonded to 2 O; its own record has a doubt. Its energy was slow to settle, probably as electrons drifted into a level that the hole pulls down, so every functional's value may include some or all of that transfer.", "r²SCAN": -9.06, "HSE06": -8.91, "PBEsol": -9.12}], "agreement": {"margin": 0.1, "all methods": {"on_each_member's_sign": {"agree": 2, "disagree": 0}, "on_each_pair's_order": {"agree": 1, "disagree": 0}}, "HSE06 against r²SCAN": {"on_each_member's_sign": {"agree": 2, "disagree": 0}, "on_each_pair's_order": {"agree": 1, "disagree": 0}, "mean_difference": 0.065, "mean_absolute_difference_as_percent_of_the_mean_size": 0.9, "mean_absolute_difference_in_changes_between_members_as_percent_of_their_mean_size": 44.7}, "PBEsol against r²SCAN": {"on_each_member's_sign": {"agree": 2, "disagree": 0}, "on_each_pair's_order": {"agree": 1, "disagree": 0}, "mean_difference": 0.0, "mean_absolute_difference_as_percent_of_the_mean_size": 0.6, "mean_absolute_difference_in_changes_between_members_as_percent_of_their_mean_size": 31.6}}}, {"quantity": "shift from the substrate's own line, of a surface atom that the species has changed, in eV", "methods_and_checks": ["Plane-wave PAW DFT in VASP 6.6.1, as the difference of total energies with and without a core hole, corrected on a surface for the hole's periodic images. Each functional takes the same structure, which r²SCAN+rVV10 in our DFT code relaxed, mostly from a learned potential's proposal. Each element's binding energies are tied to one measured line, so the functionals' agreement on their size shows little, and it's their changes between members that test them. The runs have a frozen core, and on our test molecules r²SCAN's 2p shifts of Al, Si, P and S were on average 6 to 7% larger than all-electron PySCF's, by up to 0.6 eV, and some metals' were off by as large a share or more. A small shift whose initial- and final-state parts nearly cancel can be off by a larger one. A member with unlike atoms of an element gives the sort that its note names. Unless the quantity names an element, that atom can be of another element from one member to the next, as the one that binds comes first. Outside metals each face has its own zero, its vacuum level, so a change of binding energy between faces includes that of their potentials, and spectra wouldn't show it as it stands. Members can differ in their site and coverage, and their own records have the known errors."], "members": [{"member": "bare Si₀.₅Ge₀.₅(100), with buckled dimers (p(2×2))", "note": "2p3/2 of surface Si bonded to Si and 2 Ge, and to O of the species", "r²SCAN": 0.39, "HSE06": 0.42, "PBEsol": 0.34}, {"member": "Si₀.₅Ge₀.₅(100)-(2×1), with one H on each dimer atom", "note": "2p3/2 of surface Si bonded to Si and Ge, and to 2 O of the species", "r²SCAN": 1.74, "HSE06": 1.8, "PBEsol": 1.53}], "agreement": {"margin": 0.1, "all methods": {"on_each_member's_sign": {"agree": 2, "disagree": 0}, "on_each_pair's_order": {"agree": 1, "disagree": 0}}, "HSE06 against r²SCAN": {"on_each_member's_sign": {"agree": 2, "disagree": 0}, "on_each_pair's_order": {"agree": 1, "disagree": 0}, "mean_difference": 0.045, "mean_absolute_difference_as_percent_of_the_mean_size": 4.2, "mean_absolute_difference_in_changes_between_members_as_percent_of_their_mean_size": 2.2}, "PBEsol against r²SCAN": {"on_each_member's_sign": {"agree": 2, "disagree": 0}, "on_each_pair's_order": {"agree": 1, "disagree": 0}, "mean_difference": -0.13, "mean_absolute_difference_as_percent_of_the_mean_size": 12.2, "mean_absolute_difference_in_changes_between_members_as_percent_of_their_mean_size": 11.9}}}]}